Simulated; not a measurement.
{"formula": "Ca2RhIrSn4", "space_group": "Amm2", "property": "orbital make-up of the electronic states", "method": {"name": "r²SCAN, with Löwdin's projections of the states", "program": "our DFT code", "known_error": "In our tests on 61 crystals, our DFT code and VASP agreed within 0.05 eV on a centre and 1 point on a share nine times in ten, but another choice of orbitals often changes a share by 10 to 60% of itself, and typically moves a centre by 0.1 eV, or by 0.3 for an early metal's d and 0.7 for a metal's p."}, "notes": ["Our DFT code projects the states on free atoms' orbitals, made orthogonal by Löwdin's method, and our own script averages over energy, so counts and shares are approximate.", "A shell's centre is the mean energy of the middle 80% of its filled states, over all its element's atoms, and its marks are the means around their 10% and 90% points. Its count includes its share of the bonds, so a formally empty shell has one too.", "Energies are from the Fermi level, and states are counted down to −12 eV, or −17 for Sn 5s and Sn 5p. A shell may have gaps between its marks, so its centre is a mean and needn't be a level. Weight in a distant band can pull a mark far out, and the centre too.", "Densities of states are of both spins, and are converged to about 5%, except beside narrow peaks and in dips. Those at the Fermi level are averaged over about 0.1 eV, so beside a steep edge they take in its tail.", "The rest of the states lies in shells that aren't named, such as most elements' outer s, or in no orbital, as between the atoms. Most metals' empty p shells aren't projected on, so their neighbours' counts and shares take in part of that weight.", "The empty d shell of Ca is projected on for the shares, and not for the counts.", "The d shell of Ca is wide enough to take in part of the neighbours' states, so its weight at the Fermi level can be too high.", "These states are calculated without spin–orbit coupling, which would split Ir 5d and Sn 5p."], "values": {"filled_shells": {"Rh 4d": {"electrons_per_atom": 8.6, "centre_eV": -2.52, "lower_mark_eV": -4.2, "upper_mark_eV": -1.2}, "Ir 5d": {"electrons_per_atom": 8.3, "centre_eV": -2.68, "lower_mark_eV": -4.6, "upper_mark_eV": -1.2}, "Sn 5s": {"electrons_per_atom": 1.5, "centre_eV": -7.75, "lower_mark_eV": -9.9, "upper_mark_eV": -2.9}, "Sn 5p": {"electrons_per_atom": 2.9, "centre_eV": -3.19, "lower_mark_eV": -6.8, "upper_mark_eV": -0.7}}, "states_at_the_fermi_level_per_eV_per_atom": 0.34, "mean_states_per_eV_per_atom_in_ranges_from_the_fermi_level": {"−1.5 to 0 eV": 0.52, "−0.3 to 0 eV": 0.36, "0 to 0.3 eV": 0.34, "0 to 1.5 eV": 0.33}, "shares_at_the_fermi_level_percent": {"Sn 5p": 42, "Ca 3d": 19, "Ir 5d": 13, "Rh 4d": 12, "Sn 5s": 6, "the rest": 9}, "states_at_the_fermi_level_per_eV_per_atom_of_its_element": {"Ca 3d": 0.26, "Rh 4d": 0.33, "Ir 5d": 0.35, "Sn 5s": 0.04, "Sn 5p": 0.29}}, "structure": {"cell": {"a": 7.526, "b": 4.344, "c": 10.875}, "sites": [["Ca", "2a", 0, 0, 0], ["Ca", "2b", 0.5, 0, 0.1338], ["Rh", "2a", 0, 0, 0.2771], ["Ir", "2b", 0.5, 0, 0.8555], ["Sn", "4c", 0.2021, 0, 0.7107], ["Sn", "4c", 0.2963, 0, 0.4202]], "relaxed_in": "r²SCAN", "starting_structure": "a calculated one from the Open Quantum Materials Database"}, "ground_state": {"method": "r²SCAN", "program": "our DFT code", "energy_above_hull_meV_per_atom": 2, "magnetic_order": "none"}, "notes_on_the_results": {"notes": ["Within 1.5 eV of the Fermi level the density of states, per eV and atom and averaged over about 0.1 eV, is highest (0.73) at −1.40 eV. Within 1.5 eV of the Fermi level it is lowest (0.29) at +0.60 eV."]}, "run_times": {"this_property": ["Our DFT code, r²SCAN single point with density of states, 2 runs (8 atoms, 405 k-points, 2,304-point k-mesh for the density of states): 43 to 50 s each on 16 vCPUs (AMD EPYC).", "Of these, the runs added for the analysis of the shells (methods run: r²SCAN) used 11 vCPU-minutes.", "Of these, the runs added for the analysis of the Fermi level (methods run: r²SCAN) used 13 vCPU-minutes.", "A calculation may also rest on runs that weren't added for it."]}}